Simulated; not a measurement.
{"formula": "CaNiPd", "space_group": "Imma", "property": "relaxed structure and formation energy", "method": {"name": "r²SCAN", "program": "dft", "known_error": "On magnetic metals in our tests, it missed measured formation enthalpies by 0.08 eV per atom and volumes by 2% on average. Its competing phases and elements may have used any of our builds. Put on one zero, their energies agreed within 0.13 meV per atom in nine of ten, but about one magnetic run in fifty ended in another state."}, "notes": ["A learned potential took the relaxation's first steps, and DFT finished it. No distortion of lower symmetry was looked for, except any that an order of spins or orbitals brings, so the crystal may be unstable against one.", "The hull is built from a list of measured and predicted phases of these elements, in the same method. Most of those were relaxed by a learned potential and then loosely by DFT, which in a few left the potential's cell as it was.", "In our tests the cohesive energies of 22 transition metals missed by 0.4 eV per atom on average, and a compound carries its elements' errors in proportion.", "The states at the Fermi level are averaged over about 0.1 eV.", "Our list of phases has no other structure of this formula, so none was compared."], "caution": "Some of these results are doubtful; see the notes after them.", "structure": {"cell": {"a": 5.057, "b": 5.456, "c": 7.344}, "sites": [["Ca", "4e", 0, 0.25, 0.6197], ["Ni", "4c", 0.25, 0.25, 0.25], ["Pd", "4a", 0, 0, 0]], "relaxed_in": "r²SCAN", "before_relaxation": {"source": "a calculated one from the Alexandria database", "space_group": "Imma", "cell": {"a": 5.107, "b": 5.513, "c": 7.442}, "sites": [["Ca", "4e", 0, 0.25, 0.6199], ["Ni", "4c", 0.25, 0.25, 0.25], ["Pd", "4a", 0, 0, 0]]}}, "values": {"formation_energy_eV_per_atom": -0.426, "energy_above_hull_meV_per_atom": 21, "cohesive_energy_eV_per_atom": 4.04, "band_gap_eV": 0.0, "states_at_fermi_level_per_eV_per_atom": 0.65, "unenhanced_sommerfeld_coefficient_mJ_per_K2_per_mol_of_atoms": 1.54, "density_g_per_cm3": 6.73, "volume_Å3_per_atom": 16.89, "magnetic_order": "ferromagnetic", "kind_of_order_is_decided_in_this_method": false, "net_moment_μB_per_formula_unit": 0.25, "dimensions_of_bonding": 3, "is_polar": false, "nearest_neighbours_Å": {"Ni–Ni": 2.53, "Ni–Pd": 2.61, "Ca–Ni": 3.0}, "neighbours": {"Ca": "6 Ni (2 at 3.00 and 4 at 3.16 Å), 6 Pd (4 at 3.00 and 2 at 3.11 Å) and 4 Ca (2 at 3.17 and 2 at 3.25 Å)", "Ni": "2 Ni at 2.53 Å, 4 Pd at 2.61 Å and 6 Ca (2 at 3.00 and 4 at 3.16 Å) [icosahedron]", "Pd": "4 Ni at 2.61 Å, 2 Pd at 2.73 Å and 6 Ca (4 at 3.00 and 2 at 3.11 Å) [icosahedron]"}, "lowest_mixture_of_other_formulas": [{"formula": "CaPd", "space_group": "Cmcm", "share_of_atoms": 0.667, "formation_energy_eV_per_atom": -0.67, "structure_is_by_analogy": true}, {"formula": "Ni", "share_of_atoms": 0.333}], "energy_above_that_mixture_meV_per_atom": 21}, "notes_on_the_results": {"notes": ["The formation energy is relative to fcc Ca, ferromagnetic fcc Ni and fcc Pd (ferromagnetic in r²SCAN, unlike the real metal; the moments lower that metal by about 10 meV per Pd atom).", "The relaxed crystal is itself among the listed phases, one from Alexandria.", "The magnetic order is undecided, since the lowest states are too close to rank with confidence. DFT often gives a metal weak moments that the real one lacks, so this one's may not be real."]}, "run_times": {"relaxation_and_ground_state": ["The learned potential PET-OMat, first guess at the structure, which DFT may not use (6 atoms): 9 s on 4 vCPUs (Intel Xeon).", "r²SCAN single point, 6 runs (6 atoms): from 8 s (7×7×7 k-mesh, light settings) to 17 s (10×10×10 k-mesh) on 4 vCPUs (AMD EPYC), summing to 80 s.", "r²SCAN single point, 2 runs (6 atoms, 10×10×10 k-mesh, spin-polarised): 9 to 16 s each on 16 vCPUs (AMD EPYC).", "r²SCAN relaxation (6 atoms, 384 k-points, 5 steps): 22 s on 4 vCPUs (AMD EPYC).", "r²SCAN single point, 3 runs (spin-polarised, light settings): from 53 s (12 atoms, 192 k-points) to 80 s (6 atoms, 7×7×7 k-mesh) on 4 vCPUs (AMD EPYC), summing to 3.4 min.", "r²SCAN single point, 4 runs (12 atoms, 192 k-points, spin-polarised, light settings): 21 to 42 s each on 16 vCPUs (AMD EPYC), summing to 2.0 min.", "r²SCAN single point with band energies (6 atoms, 10×10×10 k-mesh, bands at 348 k-points, spin-polarised): 20 s on 16 vCPUs (AMD EPYC).", "Together these used 66 vCPU-minutes."]}}